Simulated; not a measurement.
{"formula": "K2GeSe3", "space_group": "P-1", "property": "point defect", "of": {"defect": "interstitial K"}, "method": {"name": "DD-RSH-CAM supercell at one k-point, with the atoms held where r²SCAN+rVV10 left them after a search in PBEsol, and corrected for its size", "program": "VASP 6.6.1, with our DFT code for the band gap and the permittivities, and pydefect 0.10.1 for the correction", "known_error": "This sort of defect wasn't checked systematically, but donors' levels deeper than 0.1 eV were 0.4 eV from measured ones on average, and anion vacancies' 0.2 eV."}, "notes": ["Charges from +1 to −1 were calculated, in a supercell of 48 atoms whose images lie 11.6 Å apart. There, at one mean-value k-point, away from Γ, VASP relaxed seven defect structures with PBEsol, and then, with r²SCAN+rVV10, the best at each charge that the defect held. A relaxation stops, often at its first step in the second functional, once it is predicted to gain under 4 meV more in the first or 8 meV in the second, and that gain is counted. One that runs out of steps may have up to 50 meV left. The size correction (after Kumagai and Oba) uses a static permittivity of 6.7 to 8.1 by axis.", "VASP then ran DD-RSH-CAM on four of the defect's structures and on the perfect cell, with the atoms held. Those are the states that were stable in r²SCAN or might become so, and the hybrid hasn't tested any other charge. The valence-band top is the perfect cell's highest level, moved by r²SCAN's step from its k-point to the true top, and the gap of 3.6 eV is DD-RSH-CAM's by our DFT code. DD-RSH-CAM's share of exact exchange falls from 100% at short range to 24% at long range, which is the inverse of the crystal's electronic permittivity, and is half way between at 0.4 Å.", "Only its likeliest places were calculated, so a lower one may have been missed. Only the nearest neighbours are listed, so longer bonds may be left out.", "The remaining notes are on the crystal's structure and ground state.", "The gap in r²SCAN+rVV10 is typically 20 to 30% too narrow, by our tests."], "caution": "Some of these results are doubtful; see the notes after them.", "values": {"host_band_gap_eV": 3.64, "stable_charges": null, "transition_levels": null}, "structure": {"cell": {"a": 6.811, "b": 7.371, "c": 8.497, "alpha": 74.47, "beta": 72.64, "gamma": 66.77}, "sites": [["K", "2i", 0.1004, 0.2023, 0.1176], ["K", "2i", 0.3563, 0.5368, 0.3146], ["Ge", "2i", 0.3594, 0.0596, 0.6872], ["Se", "2i", 0.1564, 0.3874, 0.716], ["Se", "2i", 0.2761, 0.9552, 0.4705], ["Se", "2i", 0.3708, 0.8132, 0.921]], "relaxed_in": "r²SCAN+rVV10", "starting_structure": "a calculated one from the Materials Project"}, "ground_state": {"method": "r²SCAN+rVV10", "program": "our DFT code", "energy_above_hull_meV_per_atom": 0, "magnetic_order": "none"}, "notes_on_the_results": {"notes": ["The study in r²SCAN has these doubts. At a charge of 0 the electron is loosely trapped. In our tests such ones came out up to 1.1 eV deeper than in HSE06, so that charge's energy and levels aren't settled. A charge more negative than 0 would be unusual for this defect, and isn't counted. That charge may be the lowest in mid-gap, so the energy there isn't settled. Whether a charge more negative than 0 is stable isn't known, since that turns on an energy that this method can't give. The hybrid ran only on its structures, so a level beside a charge of −1 isn't settled here either.", "As the Fermi level rises through the gap, the defect's charge seems to go from +1 to −1. (+1/−1) isn't settled, and came out 2.95 eV above the valence-band top and 0.69 eV below the conduction-band bottom. It takes more than one electron at once, but there the charge 0 lies 0.06 eV higher, so near that a negative U isn't shown.", "Counting from the valence-band top, the study from r²SCAN+rVV10's energies, in HSE06's gap of 2.7 eV, has (+1/0) at 1.80 eV; (0/−1) unsettled at 2.40 eV. That puts (+1/0) 0.87 eV below HSE06's conduction-band bottom. That study's energy at a charge of 0 isn't plain r²SCAN's, whose self-interaction tends to spread a carrier. The trapped electron's energy is taken from its orbital, as calculated in the same structure without that carrier. Not all of that study's levels are settled.", "At a charge of +1, it has 4 Se at 2.99 to 3.12 Å and 4 K at 3.08 to 3.53 Å, and one K atom has moved 0.7 Å away from it. At a charge of −1, it has 2 Ge at 2.93 to 3.32 Å, 5 Se at 2.94 to 3.56 Å and 3 K at 3.10 to 3.51 Å, and one Se atom has moved 1.1 Å away from it.", "With self-interaction taken out, the study in r²SCAN traps an electron 0.87 eV from the conduction-band bottom, at a charge of 0. Methods can differ by half an eV or more on such a carrier, even on one structure.", "At a charge of −1 the defect has more electrons than its kind usually holds. The extra electrons may be trapped on the host's atoms beside it, and no run shows whether they would be lower if trapped far away."]}, "run_times": {"this_property": ["Our DFT code, r²SCAN DFPT permittivity and Born charges with their ground state (12 atoms, 48 k-points, further k-points of its own for the field's response): 35 s on 16 vCPUs (Intel Xeon).", "Our DFT code, RPA@r²SCAN dielectric matrix at one q-point with its ground state (12 atoms, 2 k-points, 1,538 empty bands, 150 eV screening cutoff): 26 s on 16 vCPUs (AMD EPYC).", "Our DFT code, DD-RSH-CAM single point (12 atoms, 36 k-points): 96 s on 32 vCPUs (AMD EPYC).", "Our DFT code, DD-RSH-CAM's screened stand-in single point with band energies (12 atoms, 36 k-points, bands at 3 k-points): 2.6 min on 32 vCPUs (Intel Xeon).", "Our DFT code, r²SCAN single point, 2 runs (12 atoms): 11 s (36 k-points) and 33 s (120 k-points) on 4 vCPUs (Intel Xeon 6975P-C).", "Our DFT code, r²SCAN single point with band energies, 2 runs (12 atoms): 13 s (60 k-points, bands at 4 k-points) and 25 s (36 k-points, bands at 106 k-points) on 4 vCPUs.", "Our DFT code, r²SCAN single point with band energies, 2 runs (12 atoms, 36 k-points): 9 s (bands at 45 k-points) and 24 s (bands at 53 k-points) on 16 vCPUs (AMD EPYC).", "Our DFT code, HSE06 single point with band energies (12 atoms, 36 k-points, bands at 3 k-points): 1.9 min on 32 vCPUs (AMD EPYC).", "Our DFT code, r²SCAN DFPT Γ-point phonons, permittivity and Born charges with their ground state (12 atoms, 48 k-points, further k-points of its own for the field's response): 46 s on 16 vCPUs (AMD EPYC).", "pydefect, finite-size charge corrections, 17 runs: 2 to 3 s each on 4 vCPUs (AMD EPYC), summing to 39 s.", "Its runs, timed or not, include those on the perfect crystal, and the semilocal search for the defect's structures."]}}